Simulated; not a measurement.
{"formula": "SrZrTe4", "space_group": "Cmcm", "property": "electric field gradients and quadrupole couplings", "method": {"name": "r²SCAN+rVV10", "program": "dft", "known_error": "In our tests on 74 crystals, 83 quadrupole couplings of various elements lay typically 10% from the measured ones, and within 25% four times in five, though small ones can be far off."}, "notes": ["The gradients are for atoms at rest. Vzz is the tensor's principal value of largest size. A coupling is the size of eQVzz/h, for the isotope's tabulated quadrupole moment Q (Stone, IAEA, INDC(NDS)-0833, 2021). A site's number counts its element's sites in the structure's order.", "Spin–orbit coupling is left out, which can move the gradients at and beside Te. In our tests it moved some heavy elements' by next to nothing, and Bi's in Bi₂Se₃ by over half."], "caution": "Some of these results are doubtful; see the notes after them.", "values": {"sites": {"Sr": {"Vzz_1e21_V_per_m2": 3.74, "asymmetry": 0.19, "Vzz_axis": "along b", "isotope": "87Sr", "quadrupole_coupling_size_MHz": 27.6, "highest_NQR_line_MHz": 4.58}, "Zr": {"Vzz_1e21_V_per_m2": -4.05, "asymmetry": 0.12, "isotope": "91Zr", "quadrupole_coupling_size_MHz": 17.2, "highest_NQR_line_MHz": 5.15}, "Te1": {"Vzz_1e21_V_per_m2": -16.6, "asymmetry": 0.51}, "Te2": {"Vzz_1e21_V_per_m2": 6.34, "asymmetry": 0.06}, "Te3": {"Vzz_1e21_V_per_m2": 64.9, "asymmetry": 0.22}}}, "structure": {"cell": {"a": 5.679, "b": 23.68, "c": 5.883}, "sites": [["Sr", "4c", 0, 0.1311, 0.25], ["Zr", "4c", 0, 0.4182, 0.25], ["Te", "4c", 0, 0.5456, 0.25], ["Te", "4c", 0, 0.9332, 0.25], ["Te", "8f", 0, 0.3102, 0.0078]], "relaxed_in": "r²SCAN+rVV10", "starting_structure": "a calculated one from the Open Quantum Materials Database"}, "ground_state": {"method": "r²SCAN+rVV10", "program": "dft", "energy_above_hull_meV_per_atom": 116, "magnetic_order": "none"}, "notes_on_the_results": {"notes": ["At Zr, Te1, Te2 and Te3, a coarser mesh of k-points may change the gradient by up to a quarter, or by 0.04 × 10²¹ V/m² where it is small."]}, "run_times": {"this_property": ["r²SCAN+rVV10 single point with electric field gradients, 2 runs (12 atoms): 13 s (560 k-points) and 19 s (280 k-points) on 16 vCPUs."]}}